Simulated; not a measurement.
{"formula": "CaCu3O4", "space_group": "Cmmm", "property": "lattice thermal conductivity", "of": {"temperature_K": 600}, "method": {"name": "the phonons' Boltzmann equation with three-phonon, four-phonon and isotope scattering but none by spins, and wave-like tunnelling between branches, on forces from r²SCAN", "program": "The DFT code, phono3py 4.13 and FourPhonon 1.3, with our own scripts for the force constants", "known_error": "In our tests near 300 K, some in PBEsol, crystals that were too anharmonic for this method or had imaginary modes came out at 0.3 to 4 times the measured value."}, "notes": ["The crystal is taken as perfectly ordered, and any mixing of its elements on one kind of site, as in a solid solution, would usually lower the conductivity, and greatly if their masses differ widely.", "The forces are those of the antiferromagnetic state that was calculated, at 0 K. Heat that the spins carry is left out, and so is their scattering of phonons. That scattering would lower the lattice's part, above all where the spins are disordered. In our test at 300 K, MnF₂, MnO and MnTe, and NiO and Fe₂O₃ with a U, came out at 0.7 to 1.4 times their measured conductivities, but Cr₂O₃ at 3.4 times.", "An element's sites are numbered in the order in which the structure lists them.", "Wavevectors q are in the reciprocal axes of the conventional cell.", "The remaining notes are on the crystal's structure and ground state.", "r²SCAN can choose the wrong magnetic order, or give one to a crystal that really has none."], "caution": "Some of these results are doubtful; see the notes after them.", "structure": {"cell": {"a": 5.421, "b": 10.829, "c": 3.271}, "sites": [["Ca", "2a", 0, 0, 0], ["Cu", "2c", 0.5, 0, 0.5], ["Cu", "4j", 0, 0.2505, 0.5], ["O", "8q", 0.2468, 0.1237, 0.5]], "relaxed_in": "r²SCAN", "starting_structure": "a calculated one from the Alexandria database"}, "values": {"conductivity_W_per_m_K": null}, "ground_state": {"method": "r²SCAN", "program": "dft", "energy_above_hull_meV_per_atom": 67, "magnetic_order": "antiferromagnetic"}, "notes_on_the_results": {"notes": ["The conductivity isn't settled, since at 600 K the calculated widths of its phonons are on average 9.3% of their frequencies, and we trust this perturbation theory only up to 8%. The fitted force constants give no imaginary phonon.", "The solution itself came to 3.08 W/(m K), as a mean over directions. That and the figures below may be far off, and count as no values. In our tests, crystals that were too anharmonic mostly came out at 0.4 to 0.9 times their measured conductivities, but CuI at 4 times. The force constants were fitted to the forces in 68 randomly displaced supercells, with Born charges found by perturbation theory with PBEsol+U, on the crystal as relaxed in that, with a U of 7 eV on Cu.", "By direction, the solution came to 3.93 W/(m K) along a, 3.59 along b and 1.72 along c.", "The heat capacity is 3.27 MJ/(m³ K). In displacements as large as classical thermal motion's, the cubic forces are 28% of the harmonic ones. The strongest bonds set that figure, which says little of a loosely held atom. Over all the modes, most of which carry little heat, the phonons' widths are on average 9.3% of their frequencies. Four-phonon collisions make 22% of the scattering of those that carry the heat.", "Half of the heat is carried by phonons below 96 cm⁻¹, and nine tenths below 268, in a spectrum that reaches 640. Half is carried by free paths of over 3.7 nm, in modes that hold 2.1% of the heat capacity. Half is carried by phonons that are faster than 3.7 km/s, and half by those that live longer than 0.97 ps. These medians follow whichever modes still carry the heat, so more scattering can raise them. Those figures are of the mean over directions. In the worst one, half of the heat is carried by modes that hold 1.1% of the heat capacity, and the carriers' velocities have a median component that way of 2.6 km/s, and their lifetimes a median of 1.1 ps. In the best, those are 1.7%, 3.1 km/s and 0.75 ps.", "By frequency, in steps of 50 cm⁻¹ from zero, the shares of the heat are 21, 29, 19, 10, 9, 5, 1, 1 and 1%, with 4% above 450. By branch, counted from the lowest at each wavevector, the first 6 carry 13, 22, 18, 10, 9 and 2%, and the other 18 together 26%.", "These are the 8 modes with the largest shares of the heat on this mesh of 1,350 wavevectors, each with its number of equivalent wavevectors, its frequency, speed and lifetime, and their joint share: branch 2 at q = (1/9, 1/5, 1/15), ×8, 45 cm⁻¹, 4.6 km/s, 15 ps, 5.1%; branch 3 at q = (0, 1/5, 1/15), ×4, 54 cm⁻¹, 8.2 km/s, 7.8 ps, 4.5%; branch 2 at q = (1/9, 1/5, 0), ×4, 44 cm⁻¹, 4.8 km/s, 21 ps, 4.0%; branch 3 at q = (1/9, 0, 1/15), ×4, 60 cm⁻¹, 8.3 km/s, 3.6 ps, 2.2%; branch 1 at q = (1/9, 1/5, 2/15), ×8, 48 cm⁻¹, 4.3 km/s, 5.7 ps, 1.4%; branch 3 at q = (0, 1/5, 0), ×2, 53 cm⁻¹, 8.6 km/s, 3.9 ps, 1.3%; branch 1 at q = (1/9, 1/5, 1/15), ×8, 33 cm⁻¹, 3.6 km/s, 4.7 ps, 0.9%; branch 3 at q = (0, 0, 1/15), ×2, 30 cm⁻¹, 4.2 km/s, 10 ps, 0.9%. The modes nearest Γ also stand for the longer waves that the mesh misses, so their shares, and those of the lowest frequencies, depend on the mesh. The four-phonon rates are sampled at random, so the lifetime and share of a mode that is scattered mostly that way can be far off.", "It would be 26% higher without four-phonon scattering, the same with one isotope of each element, and 1% lower by relaxation times, which treat every collision as resisting the flow. Tunnelling between modes gives 22% of it, or 0.69 W/(m K), which is left out of the shares of the heat above. Our own correction for the longest sound waves, which phono3py's mesh samples poorly, gives 7% of the conductivity. In grains of 100 nm, whose walls scatter every phonon, it is 2.78 W/(m K), or 90% as much. That includes 0.69 W/(m K) of tunnelling, which was calculated again with the walls' scattering added to the modes' widths. Of the heat in those grains, tunnelling aside, half is carried below 115 cm⁻¹ and nine tenths below 280, and the lowest three branches carry 47%. With tunnelling, the conductivity within such a grain is 3.62 W/(m K) along a, 3.13 along b and 1.59 along c. Tunnelling isn't calculated again for the mean values without four-phonon scattering and with one isotope of each element, but is held at 0.69 W/(m K).", "By the fitted force constants, the lowest optical mode at Γ is 99 cm⁻¹, moving the atoms mostly along c, with 100% of its kinetic energy on O; and the lowest mode of the waves that double the cell, at q = (1/2, 1/2, 0), is 20 cm⁻¹, moving the atoms mostly along c, with 53% of its kinetic energy on Cu (53% on Cu2) and 40% on O. Under 40 cm⁻¹ the fit can be off by tens of cm⁻¹, and can hide a weak instability. A mode can be low because its atoms are heavy, so these shares needn't show which atom is held most loosely.", "At 600 K its phonons are strongly damped. Heat then also shifts their frequencies, which is left out, and can change the value by a third or more.", "In its harmonic spectrum, by frozen waves, a mode at Γ or on the zone's boundary is too soft, beside the calculation's noise, to be sure of its frequency or that it's real.", "The remaining notes are on the crystal's structure and ground state.", "The crystal lies 67 meV per atom above another structure of this formula, one from the Materials Project in space group Pm-3n.", "Without a U, the gap in r²SCAN of a compound with moments on an open d shell can be several times too narrow."]}, "run_times": {"this_property": ["Drawing of randomly displaced supercells: 2 s on 4 vCPUs (Intel Xeon).", "r²SCAN single point, 72 runs (spin-polarised): from 8 s (48 atoms, 2×2×2 k-mesh) to 82 s (80 atoms, 18 k-points) on 16 vCPUs (AMD EPYC), summing to 35 min.", "PBEsol+U single point, 5 runs (16 atoms, spin-polarised): from 8 s (36 k-points, light settings) to 27 s (240 k-points) on 4 vCPUs (AMD EPYC), summing to 68 s.", "PBEsol+U search for the lowest filling of the orbitals, 2 runs (16 atoms, 3×3×3 k-mesh, spin-polarised, light settings): 10 to 14 s each on 4 vCPUs (AMD EPYC).", "PBEsol+U relaxation (16 atoms, 72 k-points, spin-polarised, 6 steps): 9 s on 16 vCPUs (AMD EPYC).", "PBEsol+U single point with band energies, 3 runs (16 atoms, 240 k-points, spin-polarised): from 15 s (bands at 79 k-points) to 22 s (bands at 134 k-points) on 16 vCPUs (AMD EPYC), summing to 54 s.", "PBEsol+U DFPT permittivity and Born charges with their ground state (16 atoms, 144 k-points, further k-points of its own for the field's response, spin-polarised): 46 s on 16 vCPUs (AMD EPYC).", "phono3py and FourPhonon, phonon Boltzmann transport with three-phonon scattering and randomly sampled four-phonon processes, after a fit of force constants to given forces (8 atoms, 1,350 three-phonon q-points): 6.2 min on 16 vCPUs (Intel Xeon).", "Together these used 12 vCPU-hours."]}}